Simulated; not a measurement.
{"formula": "NbWO5", "space_group": "C2/c", "property": "electronic permittivity and Born charges", "method": {"name": "HSE06 perturbation theory, with the ions held, on the structure from r²SCAN+U (U = 3 eV on W), in its magnetic order and averaged over that order's domains", "program": "dft", "known_error": "In our tests of HSE06 on 15 magnetic insulators, beside four in which it gave no value or didn't finish, the electronic permittivity was typically 6% from the measured one, and no crystal's mean error was much over 10%, except in two compounds of Eu, whose values were 20 and 51% too high, but no tested crystal had a moment on a 4d or 5d metal."}, "notes": ["The indices and the reflectance, at normal incidence, hold well below the gap and above the vibrations, and the polarisability is by Clausius and Mossotti's relation. A single permittivity is a mean over directions, and the single index and the reflectance follow from the mean electronic permittivity. The principal indices are listed lowest first, and the birefringence is their spread.", "Tensors have x along a and y in the plane of a and b, and a Born tensor is that of the atom at its site's listed position, with a row for each direction of the field. An element's sites are numbered in the structure's order.", "The values leave out spin–orbit coupling.", "The remaining notes are on the crystal's structure and ground state.", "The gap in r²SCAN+U may be too narrow, but a U on Mo or W can also open a gap in a crystal that is really a metal.", "The magnetic orders were compared without spin–orbit coupling, which is strong on W, and can change which is lowest.", "r²SCAN+U can choose the wrong magnetic order, or give one to a crystal that really has none.", "A U can give moments to a compound with one d electron that really has none, as it does the metal SrVO₃, and VO₂, whose ions really pair."], "caution": "Some of these results are doubtful; see the notes after them.", "values": {"electronic_permittivity": 6.03, "refractive_index": 2.46, "principal_refractive_indices": [2.285, 2.418, 2.651], "birefringence": 0.366, "reflectance_below_the_gap": 0.177, "electronic_polarisability_Å3_per_formula_unit": 12.8, "electronic_permittivity_tensor": [[6.63, 0, 0.75], [0, 5.85, 0], [0.75, 0, 5.61]], "born_charges_e": [{"site": "Nb", "mean": 8.03, "tensor": [[9.77, 0, 1.25], [0, 6.87, 0], [1.72, 0, 7.44]]}, {"site": "W", "mean": 7.92, "tensor": [[9.62, -0.85, 2.21], [0.1, 7.39, 1.34], [1.9, -0.02, 6.74]]}, {"site": "O1", "mean": -2.89, "tensor": [[-1.95, 0, 0.85], [0, -3.33, 0], [0.84, 0, -3.41]]}, {"site": "O2", "mean": -2.93, "tensor": [[-1.72, -0.88, 0.62], [-0.54, -4.18, 1.18], [0.57, 1.65, -2.9]]}, {"site": "O3", "mean": -3.59, "tensor": [[-6.99, -0.35, -2.78], [0.39, -1.29, 0.26], [-2.8, -0.21, -2.49]]}]}, "structure": {"cell": {"a": 8.444, "b": 6.241, "c": 7.198, "beta": 115.28}, "sites": [["Nb", "4e", 0, 0.4767, 0.25], ["W", "4a", 0, 0, 0], ["O", "4e", 0, 0.142, 0.25], ["O", "8f", 0.0183, 0.3141, 0.9511], ["O", "8f", 0.2438, 0.032, 0.633]], "relaxed_in": "r²SCAN+U (U = 3 eV on W)", "starting_structure": "a calculated one from the Alexandria database"}, "ground_state": {"method": "r²SCAN+U", "program": "dft", "energy_above_hull_meV_per_atom": 32, "magnetic_order": "antiferromagnetic"}, "notes_on_the_results": {"notes": ["Where the gap without exact exchange is narrow or closed, as it is here, HSE06's electronic permittivity can be far off.", "The structure's stability wasn't tested in HSE06. In r²SCAN+U a vibration at Γ is imaginary, at 177i cm⁻¹."]}, "run_times": {"this_property": ["HSE06 single point (28 atoms, 30 k-points, spin-polarised): 8.0 min on 16 vCPUs (AMD EPYC).", "HSE06 DFPT permittivity and Born charges with their ground state (28 atoms, 30 k-points, spin-polarised): 62 min on 32 vCPUs (AMD EPYC).", "Together these used 35 vCPU-hours."]}}